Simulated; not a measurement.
{"formula": "La3SbAs", "space_group": "Pnma", "property": "altermagnetism and spin splitting", "method": {"name": "r²SCAN+rVV10", "program": "dft", "known_error": "Its classing of a given order agreed with a second analysis for all 137 antiferromagnets in our tests, so it is as sure as the calculated order and structure."}, "notes": ["The values leave out spin–orbit coupling."], "caution": "The crystal's structure or ground state is in some doubt; see the notes after the results.", "values": {"is_altermagnet": false, "largest_spin_moment_within_a_sphere_μB": 0.15}, "structure": {"cell": {"a": 8.538, "b": 4.455, "c": 16.742}, "sites": [["La", "4c", 0.0028, 0.25, 0.104], ["La", "4c", 0.1384, 0.25, 0.5512], ["La", "4c", 0.339, 0.25, 0.787], ["Sb", "4c", 0.3733, 0.25, 0.1999], ["As", "4c", 0.2186, 0.25, 0.9557]], "relaxed_in": "r²SCAN+rVV10", "starting_structure": "a calculated one from the Alexandria database"}, "ground_state": {"method": "r²SCAN+rVV10", "program": "dft", "energy_above_hull_meV_per_atom": 46, "magnetic_order": "antiferromagnetic", "kind_of_order_is_decided_in_this_method": false}, "notes_on_the_results": {"notes": ["In the calculated order, spins are opposed in all of the La2–La2 pairs at 3.67 Å and in none of the La2–La3 pairs at 3.72 Å. An element's sites are numbered as they come in the structure. The real crystal's pattern can be another.", "It isn't an altermagnet, since an inversion takes one spin's atoms to the other's, which makes the two spins' bands the same at every k-point. None of the orders that were searched is one.", "The remaining notes are on the crystal's structure and ground state.", "The magnetic order is undecided, since the lowest states are too close to rank with confidence. Only some starts reach its moments, and DFT often gives such a metal moments that the real one lacks, so this one's may not be real."]}}